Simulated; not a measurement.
{"formula": "TlCr2RhO8", "space_group": "P-3m1", "property": "refractive index and optical absorption", "method": {"name": "r²SCAN by independent particles, moved to HSE06's gap, without excitons, local fields, phonons or spin–orbit coupling", "program": "dft", "known_error": "In our tests on 54 crystals with direct gaps over 1.2 eV, it missed the refractive index measured below the gap by 3% on average, while Abbe numbers were about a quarter too high, and absorption near the edge was often only half the measured."}, "notes": ["If p, d or f levels of Tl form a band edge, spin–orbit coupling mixes them, which can brighten a weak or forbidden transition, though not one that parity forbids.", "The onsets share the error of HSE06's gap. In our tests on eight compounds of Cr, Fe, Co or Ni without moments, HSE06's gap was always wider than the measured one, by 0.5 to 2.3 eV, about as much as it lay above plain r²SCAN's.", "Coordinates of k are in the reciprocal axes of the conventional cell.", "The remaining notes are on the crystal's structure and ground state.", "In our tests on compounds of Rh, Ir, Pd, Pt or Au with oxygen or a halogen, the gap in r²SCAN was typically 30 to 50% narrower than HSE06's, which may itself be too wide."], "structure": {"cell": {"a": 5.43, "c": 7.43}, "sites": [["Tl", "1a", 0, 0, 0], ["Cr", "2d", "1/3", "2/3", 0.2706], ["Rh", "1b", 0, 0, 0.5], ["O", "2d", "1/3", "2/3", 0.055], ["O", "6i", 0.1655, 0.8345, 0.3386]], "relaxed_in": "r²SCAN", "starting_structure": "a calculated one from the Alexandria database"}, "values": {"refractive_index_at_long_wavelengths": 2.43, "electronic_permittivity": 5.89, "refractive_index_at_589_nm": 2.74, "refractive_index_at_589_nm_by_polarisation": {"across c": 2.87, "along c": 2.44}, "birefringence_at_long_wavelengths": 0.203, "birefringence_at_589_nm": 0.437, "abbe_number": null, "onset_of_direct_absorption_at_1_per_μm_eV": 2.63, "onset_above_band_gap_eV": 0.22, "onset_of_direct_absorption_at_10_per_μm_eV": 2.63, "direct_absorption_at_589_nm_per_μm": 0, "efficiency_of_an_ideal_solar_cell_0.5_μm_thick_by_direct_absorption_percent": 9.2}, "ground_state": {"method": "r²SCAN", "program": "dft", "energy_above_hull_meV_per_atom": 33, "magnetic_order": "none"}, "notes_on_the_results": {"notes": ["Every transition is moved up by 1.17 eV, which makes the least direct gap 2.63 eV, as in HSE06. The band gap in HSE06 is 2.41 eV, and without phonons nothing is absorbed between the two.", "The transition across r²SCAN's least direct gap, at a point near k = (0.2, 0.2, 0.01), is weak: its Kane energy 2|p|²/m is 0.31 eV, as a mean over polarisations (0.46 across c and 0.00 along c). The first transition at that point whose mean Kane energy is 1 eV or more lies 2.32 eV higher. But absorption is strong just above that gap, so the transition across the least direct gap doesn't describe the edge.", "The polarisations' onsets lie close together: their spread, from where one reaches 1 per μm to where all do, is 0.03 eV.", "Up to 10 eV, the mean ε₂, smoothed by 0.1 eV, has 8 peaks, of which the lowest in energy and the most prominent are 5.3 at 2.7 eV, 6.9 at 3.6 eV, 7.0 at 5.0 eV and 6.1 at 8.2 eV.", "The mean index rises by 0.6982 from 656 to 486 nm, for an Abbe number of 2.5, which doesn't count, since the crystal absorbs at or near those wavelengths.", "Sunlight (AM1.5G) offers 7.4 mA/cm² above the band gap of 2.41 eV, of which a film 500 nm thick on a mirror, with no reflection at its front, absorbs 4.8 by direct transitions. With only the radiative loss of a perfect absorber with that gap, a film's efficiency would be 9.2%."]}, "run_times": {"this_property": ["HSE06 single point with band energies (12 atoms, 100 k-points, bands at 6 k-points): 29 s on 16 vCPUs (Intel Xeon).", "r²SCAN single point with independent-particle optics (12 atoms, 100 k-points, 108 bands, k·p interpolation between the k-points): 23 s on 4 vCPUs (AMD EPYC).", "r²SCAN single point with independent-particle optics (12 atoms, 100 k-points, 1 k-point for the optics, 32 empty bands): 9 s on 4 vCPUs (AMD EPYC).", "Together these used 9.9 vCPU-minutes."]}}